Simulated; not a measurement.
{"formula": "SrAl2Si2", "space_group": "P6_3/mmc", "property": "band gap", "method": {"name": "HSE06, without phonons or spin–orbit coupling", "program": "dft", "known_error": "In our tests HSE06 closed several narrow gaps, of up to 0.3 eV, and an optical one of 0.75 eV. A zero can also be false where the real crystal has a lower symmetry."}, "caution": "The crystal's structure or ground state is in some doubt; see the notes after the results.", "values": {"band_gap_eV": 0.0}, "structure": {"cell": {"a": 4.187, "c": 14.917}, "sites": [["Sr", "2b", 0, 0, 0.25], ["Al", "4f", "1/3", "2/3", 0.0624], ["Si", "4f", "1/3", "2/3", 0.6105]], "relaxed_in": "r²SCAN", "starting_structure": "a calculated one from the Alexandria database"}, "ground_state": {"method": "r²SCAN", "program": "dft", "energy_above_hull_meV_per_atom": 22, "band_gap_eV": 0.0, "magnetic_order": "none"}, "notes_on_the_results": {"notes": ["The bands touch, cross or nearly do, so any gap is under 0.05 eV.", "The band edges aren't followed once the gap has closed, so how far the bands overlap or have crossed is unknown.", "The remaining notes are on the crystal's structure and ground state.", "The crystal lies 22 meV per atom above another structure of this formula, one from the Materials Project in space group P-3m1.", "The ground state's bands, in r²SCAN, touch or overlap only slightly, and that functional can close a real gap."]}, "run_times": {"this_property": ["HSE06 single point with band energies (10 atoms, 98 k-points, bands at 4 k-points): 21 s on 16 vCPUs (Intel Xeon)."]}}